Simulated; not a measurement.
{"formula": "TiS5", "space_group": "Cmcm", "property": "Seebeck coefficient against doping and temperature", "of": {"carriers": "electrons"}, "method": {"name": "Boltzmann equation at a constant relaxation time, on r²SCAN's bands with spin–orbit coupling and without rVV10", "program": "The DFT code and BoltzTraP2 26.3.1", "known_error": "In our tests on six undoped semimetals at 300 K, it had the wrong sign in four, and missed the measured coefficients by 9 to 177 μV/K. In later tests with the DFT code on ScAs and WSi₂, whose bands overlap by over 1 eV, it had the right signs, and missed their small coefficients by up to 7 μV/K. In our tests on 18 doped crystals with gaps under 1 eV in r²SCAN, it missed 76 measured coefficients by 24 μV/K in the median, and nine in ten by under 100."}, "notes": ["BoltzTraP2 interpolated the bands from 579 k-points that symmetry leaves distinct, and misses further points near the edges by about 2 meV.", "Each mass is that of one parabolic band with as many electrons and the same conductivity or Seebeck coefficient. Those are of the electrons alone, and count the undoped crystal's own among them.", "While one sign of carrier conducts, the coefficient depends on how the relaxation time changes with energy, and not on its length. The second set of values has scattering in proportion to the density of states, which in doped crystals missed measurements by more, nearly always falling short, and sometimes had the wrong sign.", "Doping only moves the Fermi level in the static crystal's bands, which is crude at 10²¹ per cm³. Phonon drag and polarons are left out, and whether the crystal can be so doped or so heated isn't calculated."], "caution": "Some of these results are doubtful; see the notes after them.", "structure": {"cell": {"a": 3.345, "b": 12.825, "c": 11.354}, "sites": [["Ti", "4c", 0, 0.1802, 0.25], ["S", "4c", 0, 0.8197, 0.25], ["S", "8f", 0, 0.2794, 0.0581], ["S", "8f", 0, 0.436, 0.6595]], "relaxed_in": "r²SCAN+rVV10", "starting_structure": "a calculated one from the Open Quantum Materials Database"}, "values": {"net_doping_per_cm3": [1e+18, 1e+19, 1e+20, 1e+21], "seebeck_coefficient_microvolt_per_K": {"300 K": [-34, -129, -51, -20], "600 K": [-17, -54, -99, -42], "900 K": [-10, -24, -101, -67]}, "seebeck_coefficient_with_scattering_by_density_of_states_microvolt_per_K": {"300 K": [-10, -71, 8, 38], "600 K": [1, -12, -9, 56], "900 K": [12, 9, -3, 55]}, "seebeck_coefficient_by_axis_microvolt_per_K": {"a": {"300 K": [-51, -138, -53, -16], "600 K": [-44, -78, -102, -37], "900 K": [-40, -53, -113, -62]}, "b": {"300 K": [-1, -16, -73, -94], "600 K": [-42, -65, -236, -132], "900 K": [-178, -196, -282, -150]}, "c": {"300 K": [6, -106, -42, -22], "600 K": [48, 10, -83, -49], "900 K": [63, 51, -55, -74]}}, "conductivity_over_relaxation_time_1e18_per_ohm_m_s": {"300 K": [3.4, 5.8, 26, 71], "600 K": [9.0, 9.4, 22, 67], "900 K": [14, 15, 20, 61]}, "conductivity_over_relaxation_time_by_axis_1e18_per_ohm_m_s": {"a": {"300 K": [7.1, 13, 62, 170], "600 K": [19, 20, 52, 150], "900 K": [30, 31, 45, 140]}, "b": {"300 K": [0.1, 0.12, 0.15, 6.3], "600 K": [0.13, 0.14, 0.27, 5.8], "900 K": [0.23, 0.24, 0.45, 5.3]}, "c": {"300 K": [2.9, 4.3, 16, 42], "600 K": [7.8, 7.6, 14, 40], "900 K": [13, 13, 14, 37]}}, "undoped_seebeck_coefficient_microvolt_per_K": {"300 K": -8, "600 K": -13, "900 K": -8}, "undoped_seebeck_coefficient_with_scattering_by_density_of_states_microvolt_per_K": {"300 K": 5, "600 K": 3, "900 K": 12}, "undoped_seebeck_coefficient_by_axis_microvolt_per_K": {"a": {"300 K": -25, "600 K": -40, "900 K": -39}, "b": {"300 K": 4, "600 K": -39, "900 K": -176}, "c": {"300 K": 32, "600 K": 52, "900 K": 64}}, "undoped_conductivity_over_relaxation_time_1e18_per_ohm_m_s": {"300 K": 3.3, "600 K": 9.0, "900 K": 14}, "undoped_conductivity_over_relaxation_time_by_axis_1e18_per_ohm_m_s": {"a": {"300 K": 6.9, "600 K": 19, "900 K": 30}, "b": {"300 K": 0.1, "600 K": 0.13, "900 K": 0.22}, "c": {"300 K": 2.9, "600 K": 7.8, "900 K": 13}}, "undoped_carriers_of_each_sign_per_cm3": {"300 K": 3e+18, "600 K": 1.4e+19, "900 K": 3.6e+19}, "fermi_level_above_the_conduction_band_bottom_eV": {"300 K": [-0.01, 0.03, 0.16, 0.38], "600 K": [-0.01, 0.01, 0.12, 0.36], "900 K": [-0.03, -0.01, 0.08, 0.33]}, "conductivity_mass_in_electron_masses": {"300 K": [0.052, 0.056, 0.11, 0.4], "600 K": [0.089, 0.092, 0.13, 0.42], "900 K": [0.15, 0.15, 0.18, 0.46]}, "seebeck_mass_in_electron_masses": {"300 K": [0.35, 0.35, 0.37, 0.65], "600 K": [0.39, 0.39, 0.43, 0.7], "900 K": [0.48, 0.49, 0.52, 0.77]}, "highest_power_factor_over_relaxation_time_1e10_W_per_m_K2_s": {"300 K": 12, "600 K": 21, "900 K": 33}, "doping_at_that_power_factor_per_cm3": {"300 K": 2e+19, "600 K": 1e+20, "900 K": 4e+20}, "seebeck_coefficient_at_that_power_factor_microvolt_per_K": {"300 K": -116, "600 K": -95, "900 K": -94}, "with_a_coefficient_of_at_least_100_microvolt_per_K": {"highest_power_factor_over_relaxation_time_1e10_W_per_m_K2_s": {"600 K": 21, "900 K": 32}, "doping_at_that_power_factor_per_cm3": {"600 K": 9e+19, "900 K": 3e+20}, "seebeck_coefficient_at_that_power_factor_microvolt_per_K": {"600 K": -101, "900 K": -100}}, "gap_of_these_bands_eV": 0.02}, "ground_state": {"method": "r²SCAN+rVV10", "program": "dft", "energy_above_hull_meV_per_atom": 103, "magnetic_order": "none"}, "notes_on_the_results": {"notes": ["The undoped crystal's own electrons and holes change the coefficient by 10 μV/K or more up to 10¹⁹ per cm³ at 300 K, up to 10²⁰ at 600 K and up to 10²⁰ at 900 K, and the second set's often at heavier doping and lower temperature too. Those values hang on the gap, and on giving electrons and holes the same relaxation time. r²SCAN usually makes a gap too narrow. HSE06 gives these bands a gap of 0.06 eV.", "The bands have a gap of 0.02 eV, against a gap or overlap of under 0.05 eV without spin–orbit coupling. A narrow gap or an overlap can change much with the method, and these results with it.", "Within 0.3 eV of their bottom, the conduction bands have minima at a point near k = (0.04, 0, 0) (2 valleys) and at a point near k = (0.04, 0.17, 0) (4 valleys). Here k is in the reciprocal axes of the conventional cell. Valleys with a barrier of under 15 meV between them count as one.", "If the real crystal has a gap, even HSE06 may leave it too narrow or closed, since the structure was relaxed without one, which can move the bonds that set it.", "The undoped values hang on the gap, and the coefficient above all on the assumption that electrons and holes have the same relaxation time. At 300, 600 and 900 K the two sets disagree even in its sign, so the bands alone don't settle it.", "The values without an axis are for grains of all orientations side by side. It can conduct under 5% as well along b as it does at best, so the coefficient there is of little use, and a few carriers of the other sign can set it.", "The highest power factor is sought among the dopings of 10¹⁷ to 10²¹ per cm³ that give the coefficient the carriers' own sign, and leave the Fermi level within 0.5 eV of the gap. At 600 and 900 K its coefficient is under 100 μV/K in size, so the carriers' own conduction of heat would leave a poor thermoelectric.", "The remaining notes are on the crystal's structure and ground state.", "The ground state's bands, in r²SCAN+rVV10, touch or overlap only slightly, and that functional can close a real gap."]}, "run_times": {"this_property": ["r²SCAN single point, 2 runs (12 atoms): 8 s (48 k-points) and 15 s (180 k-points) on 4 vCPUs (AMD EPYC).", "r²SCAN single point with band energies, 3 runs (12 atoms, 96 k-points): from 10 s (bands at 131 k-points) to 15 s (bands at 573 k-points) on 16 vCPUs (AMD EPYC), summing to 35 s.", "r²SCAN single point with band energies, 3 runs (12 atoms, 96 k-points): from 16 s (bands at 27 k-points) to 17 s (bands at 43 k-points) on 4 vCPUs (AMD EPYC), summing to 49 s.", "r²SCAN+SOC single point with band energies, 4 runs (12 atoms, 80 k-points): from 16 s (bands at 48 k-points) to 33 s (bands at 269 k-points) on 16 vCPUs (AMD EPYC), summing to 99 s.", "BoltzTraP2, band interpolation and Boltzmann transport (12 atoms, 8 bands, 579 irreducible k-points): 18 s on 4 vCPUs (AMD EPYC).", "BoltzTraP2, band interpolation and search for valleys (12 atoms, 8 bands, 579 irreducible k-points): 14 s on 4 vCPUs (AMD EPYC).", "Together these used 43 vCPU-minutes."]}}